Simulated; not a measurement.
{"property": "binding of a point defect to a dislocation", "host": "BAs", "host_structure": "zinc-blende", "dislocation": "90° Shockley partial", "burgers_vector": "1/6⟨112⟩, 1.95 Å long", "line": "⟨110⟩", "glide_plane": "{111}", "core": "B core", "form": "glide set, with the double-period reconstruction", "defect": "B vacancy", "series": ["Substitutes for B, and its vacancy, at the 90° Shockley partial (B core; double period) in BAs, by defect", "B vacancy at the dislocations of BAs, by dislocation"], "definition": "The defect's energy in the perfect crystal less that at its best place found at the core, each over the same cell without it, so that a positive value means attraction. The defect is defined by the atoms added and removed, and may take any shape. The main value has the Fermi level at the middle of each method's own gap, and on each side the charge that HSE06 makes stable there, among those found. The cores' own bands keep their filling.", "cell": "A periodic cell of 576 atoms, 13.5 Å long along the line, has two straight dislocations of opposite sign, joined by a ribbon of intrinsic stacking fault. Each lies 17 Å from the nearest other, and the cell was strained to cancel its mean stress, except along the line. The two cores are chemically unlike, and can carry opposite charges, which shifts each one's electrostatic potential. One dislocation takes the defect.", "method": "Plane-wave PAW DFT in our DFT code, at 0 K, with no vibrations or spin–orbit coupling. Every run has a cutoff of 330 eV (the middle of its fade, and below the program's default for many elements), with our DFT code's larger frozen core for As, and Gaussian smearing of 0.01 eV. r²SCAN relaxed the structures, at its own lattice. The values in HSE06 and a dielectric-dependent r²SCAN hybrid (10.7% exact exchange, which is 1/ε∞ in r²SCAN) are single points on those. Each supercell's energy follows our DFT code's search for lower electronic states, magnetic ones included. The reference is a perfect supercell of 576 atoms with the same length along the line. Forces are under 0.02 eV/Å, at the k-point (¼, ¼, ¼). Charged cells have Kumagai and Oba's correction, with r²SCAN's static permittivity (a mean of 9.4), and the two cells are aligned by the potential at the atoms farthest from the cores. A charge counts only where our own test finds its carriers bound to the defect, and not spread through the cell or along a core. A carrier that only a hybrid's own relaxation would trap is missed.", "search": "At the core the learned potential PET-MAD made 66 relaxations, from unlike sites and from random leaps. At each charge of the main search another learned potential relaxed 46 starts. In 152 more in all, a neighbour had filled the vacancy. DFT relaxed 26 structures: the lowest of those and some sites picked for their strain or bonding, and at other charges its own lowest and some with a bond opened. The perfect crystal was searched likewise, with 6 in DFT.", "known_errors": "This kind of calculation missed its small check against measurements. In Si, r²SCAN binds neutral O 44% and neutral B 90% more strongly than measured, and neutral Au 53% more weakly, though measurements average over sites. A weaker check of sites, mostly against images of nitride alloys, passed with 9 of 10: in eight cases in GaN, AlN and diamond (four from one experiment) r²SCAN puts the solute on the observed side of the core, as its size alone would, and in GaN it picks the dislocation that gathers more Al, but not the one that gathers more Mg. Binding energies in other hosts, and the charge levels, are unchecked. In 15 repeats, a cell with 1.8 times the atoms changed r²SCAN's binding by 0.025 eV (3%) on average, and by up to 0.08 eV (20%) for a charged dopant in GaAs. In 5, a longer line changed it by 0.016 eV (1%) on average. In 29 random cases, two searches from different seeds, one twice as wide and neither with exchanges of atoms, gave main values within 0.05 eV in 25. For a vacancy and an interstitial in SiC they differed by 0.6 and 0.7 eV (19 and 66%). In 6 cases the energy at some charge differed by over 0.1 eV, so the other charges and the levels are less sure. On 67 bindings in 14 semiconductors, r²SCAN in VASP differed by 0.024 eV (2%) on average, and at most by 0.18 eV (43%), for Cu in InP. That leaves out five in which VASP ended in another spin state, and those in which it gave no value. In 58 tests of r²SCAN, PBEsol and RPBE on small cells, these settings gave forces within 0.5% of those at 600 eV with the default cores.", "doubts": ["Some of these results are doubtful; see the notes after them."], "charge": {"at_the_core": 0, "in_the_perfect_crystal": -1}, "binding_energy_eV": {"r²SCAN": 1.19, "HSE06": 1.4, "dielectric-dependent r²SCAN hybrid": 1.3}, "by_charge": {"+3": {"r²SCAN at the core": "1 As + 2 B at 1.01–2.42 Å from the defect's middle, 0.0 μB, but not stable while the clean core is neutral, so the core itself may hold these carriers", "r²SCAN in the perfect crystal": "not calculated"}, "+2": {"r²SCAN at the core": "1 As + 3 B at 0.71–2.66 Å from the defect's middle, 1.0 μB, but not stable while the clean core is neutral, so the core itself may hold these carriers", "r²SCAN in the perfect crystal": "4 As at 2.07 Å from the defect's middle, 1.0 μB, and metastable, as freeing carriers to a band gains 0.20 eV"}, "+1": {"r²SCAN at the core": "3 As + 1 B at 1.83–2.30 Å from the defect's middle, 0.0 μB", "r²SCAN in the perfect crystal": "4 As at 2.04–2.05 Å from the defect's middle, 0.0 μB", "binding_eV": {"r²SCAN": 1.96, "HSE06": 2.38}}, "0": {"r²SCAN at the core": "3 As + 1 B at 1.83–2.25 Å from the defect's middle, 1.0 μB", "r²SCAN in the perfect crystal": "4 As at 2.06 Å from the defect's middle, 3.0 μB", "binding_eV": {"r²SCAN": 1.45, "HSE06": 1.58}}, "−1": {"r²SCAN at the core": "changes the other dislocation's bonds, probably by passing carriers to it", "r²SCAN in the perfect crystal": "4 As at 2.02–2.03 Å from the defect's middle, 0.0 μB"}, "−2": {"r²SCAN at the core": "changes the other dislocation's bonds, probably by passing carriers to it", "r²SCAN in the perfect crystal": "4 As at 2.00 Å from the defect's middle, 1.0 μB"}, "−3": {"r²SCAN at the core": "changes the other dislocation's bonds, probably by passing carriers to it", "r²SCAN in the perfect crystal": "4 As at 1.97–1.98 Å from the defect's middle, 0.0 μB"}}, "charge_levels": {"about": "Transitions between the charges that count, in eV above the perfect crystal's valence edge, so with no shallow, hydrogen-like ones. HSE06 has only the charges that r²SCAN makes stable, or nearly so, in or near its gap, at the core or in the crystal. The core's are given only within the window in which the clean core stays neutral, as judged by the clean array's bands and by opening a bond to trap two carriers.", "r²SCAN": {"crystal's_gap": 1.4, "in_the_perfect_crystal": {"0/−1": 0.45, "−1/−2": 0.89, "−2/−3": 1.32}, "window": [0.11, 0.54], "at_the_core": {"+1/0": 0.48}, "binding_eV_with_the_Fermi_level_at_the_window's_ends": [1.82, 1.35]}, "HSE06": {"crystal's_gap": 1.84, "in_the_perfect_crystal": {"0/−1": 0.74, "−1/−2": 1.16, "−2/−3": 1.57}, "window": [0.13, 0.98], "at_the_core": {"+1/0": 0.72}, "binding_eV_with_the_Fermi_level_at_the_window's_ends": [2.17, 1.34]}}, "structures_in_r²SCAN": {"about": "Of the main states. Atoms are given in Å from the middle of the defect, with z along the line, and at the core y normal to {111}. The crystal's nearest neighbours are 2.07 Å apart.", "clean_core": {"period_ang": 6.77, "in_6.77_ang_of_line": {"rings_of_3_4_5_or_7_atoms": {"5": 4, "7": 8}, "atoms_without_their_four_usual_neighbours": {"B bonded to 3 As and 1 B": 4}}, "shortest_and_longest_bonds_ang": {"B–As": [2.0, 2.22], "B–B": [1.79, 1.79]}, "least_and_greatest_bond_angle_deg": [91, 134]}, "at_the_core": {"ang_from_the_core's_middle": 0.7, "side": "level with its middle", "clean_site's_Voronoi_volume_percent_over_the_crystal's": -7.5, "clean_site's_neighbours": {"As": 3, "B": 1}, "nearest_atoms": "3 As + 1 B at 1.83–2.25 Å from the defect's middle", "ang_off_its_site": 0.0, "host_atoms_that_moved_over_0.3_bonds": 0, "moment_added_to_the_cell_muB": 1.0, "atoms": ["As 0.85 -0.73 -1.45", "B -1.61 -0.10 -1.05", "As 0.71 1.92 0.68", "As 0.22 -0.76 2.11", "As -2.59 -0.86 0.65", "B -0.14 2.63 -1.08", "B -1.74 -0.14 2.37", "As -2.02 1.93 -1.05", "B 2.99 -0.09 -0.91", "B 0.72 -2.83 -1.11", "As 0.77 1.98 -2.87", "B -0.19 2.73 2.31", "As -2.04 1.94 2.36", "B 1.33 0.00 -3.46", "B 0.60 -2.86 2.29"]}, "in_the_perfect_crystal": {"nearest_atoms": "4 As at 2.02–2.03 Å from the defect's middle", "ang_off_its_site": 0.0, "host_atoms_that_moved_over_0.3_bonds": 0, "moment_added_to_the_cell_muB": 0.0, "charge_correction_eV": 0.1, "atoms": ["As -1.89 -0.71 0.06", "As 0.03 2.02 -0.06", "As 0.97 -0.61 -1.67", "As 0.90 -0.71 1.67", "B -2.89 -0.01 -1.65", "B 2.88 -0.01 1.67", "B -0.95 2.73 1.65", "B 0.97 -2.71 -1.67", "B 0.02 0.01 -3.39", "B 0.00 -0.02 3.39", "B -0.96 2.78 -1.70", "B 1.95 2.78 -0.02", "B -2.94 -0.02 1.70", "B 0.97 -2.76 1.71", "B 2.93 0.01 -1.72", "B -1.97 -2.76 0.02"]}}, "notes_on_the_results": {"doubts": ["At the main charge, a state 0.06 eV lower in r²SCAN was set aside, as the other dislocation's bonds had changed in it.", "In r²SCAN the clean cell would itself take up charge at that Fermi level, so the neutral line isn't the true reference there."]}, "run_times": ["r²SCAN relaxation of the host alone in the dipole's cell, with a search for lower electronic states, in our DFT code (576 atoms): 20 s on one H100.", "a search of a defect's sites and shapes, with the learned potential PET-MAD, 2 runs (576 atoms): 355 to 400 s each on 16 vCPUs (AMD EPYC 9755).", "r²SCAN relaxation of the defect in the dipole's cell, with a search for lower electronic states, in our DFT code, 26 runs (575 atoms): 22 to 140 s each on one H100.", "relaxations with a learned potential, and not DFT, 26 runs (575 atoms): 4 to 14 s each on one shared H100.", "HSE06 single point of the defect in the dipole's cell, with a search for lower electronic states, in our DFT code, 4 runs (575 atoms): 34 to 39 s each on one H100.", "HSE06 single point of the host alone in the dipole's cell, with a search for lower electronic states, in our DFT code (576 atoms): 34 s on one H100.", "r²SCAN relaxation of carriers that the clean core traps, in the dipole's cell, with a search for lower electronic states, in our DFT code, 2 runs (576 atoms): 23 to 40 s each on one H100.", "dielectric-dependent r²SCAN hybrid single point of the defect in the dipole's cell, with a search for lower electronic states, in our DFT code (575 atoms): 43 s on one H100.", "dielectric-dependent r²SCAN hybrid single point of the host alone in the dipole's cell, with a search for lower electronic states, in our DFT code (576 atoms): 42 s on one H100.", "r²SCAN relaxation of the host alone in the perfect supercell, with a search for lower electronic states, in our DFT code (576 atoms): 20 s on one H100.", "r²SCAN relaxation of the defect in the perfect supercell, with a search for lower electronic states, in our DFT code, 6 runs (575 atoms): 27 to 122 s each on one H100.", "HSE06 single point of the defect in the perfect supercell, with a search for lower electronic states, in our DFT code, 6 runs (575 atoms): 41 to 195 s each on one H100.", "HSE06 single point of the host alone in the perfect supercell, with a search for lower electronic states, in our DFT code (576 atoms): 38 s on one H100.", "dielectric-dependent r²SCAN hybrid single point of the defect in the perfect supercell, with a search for lower electronic states, in our DFT code (575 atoms): 53 s on one H100.", "dielectric-dependent r²SCAN hybrid single point of the host alone in the perfect supercell, with a search for lower electronic states, in our DFT code (576 atoms): 47 s on one H100."]}